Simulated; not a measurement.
{"formula": "TlYbSe2", "space_group": "R-3m", "property": "magnetic ground state among collinear orders", "method": {"name": "r²SCAN+rVV10", "program": "dft", "known_error": "On compounds of Ce, Yb and the actinides in our tests, it told rightly whether a magnet has a net moment or is an antiferromagnet in 29 of 41, and gave moments to 30 of 43 that have no magnetic order."}, "notes": ["The moments are spins alone, and a site's is that within a sphere whose radius is about 0.4 of its atom's shortest bond.", "The values with spin–orbit coupling rest on a further run, with no atom moved and the spins started along c. All the others leave it out.", "r²SCAN binds trivalent Yb too weakly, by about 0.6 eV for each Yb atom beyond its usual error, and divalent YbCl₂ by 0.4, in our tests against measurement. It also puts Yb's filled 4f levels too high, which narrows the gap of a compound of divalent Yb or closes it.", "r²SCAN+rVV10 can give a metal moments that are too large, or that the real one lacks, and can choose the wrong order."], "caution": "Some of these results are doubtful; see the notes after them.", "structure": {"cell": {"a": 4.147, "c": 22.252}, "sites": [["Tl", "3a", 0, 0, 0], ["Yb", "3b", 0, 0, 0.5], ["Se", "6c", 0, 0, 0.2355]], "relaxed_in": "r²SCAN+rVV10", "starting_structure": "a calculated one from the Materials Project"}, "values": {"magnetic_order": "antiferromagnetic", "kind_of_order_is_decided_in_this_method": true, "net_moment_μB_per_formula_unit": 0.0, "site_moments_μB": {"Yb": [0.63, -0.63]}, "with_spin_orbit": {"sizes_of_spin_moments_μB": {"Yb": 0.54}}, "without_it_on_the_same_k_points": {"sizes_of_spin_moments_μB": {"Yb": 0.63}}, "list_of_orders": [{"order": "the ground state's order (spins opposed in 2/3 of the Yb–Yb pairs at 4.15 Å, 2/3 at 7.18 Å and 1/3 at 7.80 Å)", "energy_meV_per_magnetic_atom": -8.1}, {"order": "spins opposed in 2/3 of the Yb–Yb pairs at 4.15 Å, 1/3 at 7.18 Å and 1/3 at 7.80 Å", "energy_meV_per_magnetic_atom": -6.5}, {"order": "spins opposed in 2/3 of the Yb–Yb pairs at 4.15 Å, 2/3 at 7.18 Å and 2/3 at 7.80 Å", "energy_meV_per_magnetic_atom": -6.2}, {"order": "spins opposed in none of the Yb–Yb pairs at 4.15 Å, none at 7.18 Å and all at 7.80 Å", "energy_meV_per_magnetic_atom": -1.4}, {"order": "parallel spins", "energy_meV_per_magnetic_atom": 0}]}, "measured": ["Measurements find no magnetic order, down to 0.02 K, by AC susceptibility and heat capacity, on a powder (Belbase et al., arXiv:2504.05436, 2025)."], "ground_state": {"method": "r²SCAN+rVV10", "program": "dft", "energy_above_hull_meV_per_atom": 0}, "notes_on_the_results": {"notes": ["By their coarse meshes of k-points, the list's energies can be several meV off.", "Spins are opposed in 2/3 of the Yb–Yb pairs at 4.15 Å. The spins form alternating (101) layers, 3.5 Å apart.", "This is the lowest state found from ten collinear starts. The list's distances and energies, per Yb, are from rougher runs with fewer k-points, on the structure relaxed from parallel spins. With the two compared states relaxed and with the full k-points, this state lies 8.3 meV per Yb below parallel spins. The list leaves out the state without moments, which lies at +133.", "With an open 4f shell on Yb, the crystal may really have a gap: in our tests r²SCAN left none in NaYbS₂, to which HSE06 gave 2.2 eV.", "Spin–orbit coupling takes the ground state's density of states at the Fermi level from 0.66 to 0.83 per eV per atom. So large a change may come from a sharp peak, and is then unreliable."]}}